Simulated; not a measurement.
{"formula": "Er2Si2O7", "space_group": "C2/m", "property": "surface energy and band edges", "of": {"face": "(1 1 0)", "termination": "2 O, with Er at 0.42 Å beneath it as cut"}, "method": {"name": "r²SCAN on a slab, with HSE06 for the band edges that are marked so", "program": "our DFT code", "known_error": "In our tests on ten faces, ionisation energies were on average 0.4 eV off in HSE06 and 0.8 in r²SCAN, and up to 1.1 and 1.7 too low (MgO), and seven faces' affinities 0.3 and 0.4 eV off on average, and up to 0.9 and 1.2; the surface energy is untested."}, "notes": ["The band edges are the crystal's own, and leave out the face's states in the gap.", "The cut breaks 15.2 Er–O (2.22 to 2.29 Å) bonds per nm², for the two new faces together.", "The band edges leave out the 4f levels of Er, which may really lie in the gap and set the ionisation energy or the affinity.", "The slab is bare and stoichiometric. A learned potential (PET-OMat) chose its cut and starting positions, from which r²SCAN relaxed it, with its middle held. A reconstruction may have been missed.", "The remaining notes are on the crystal's structure and ground state.", "Er is calculated as trivalent, with its 4f electrons held in the core, so their moment and levels are left out. Its PAW file is pslibrary's, regenerated with an added f projector that was set by agreement with VASP.", "The gap in r²SCAN is usually too narrow, but the 4f levels that are left out, above all Pr's and Tb's, can really lie inside a wide gap, and make the real one narrower still."], "structure": {"cell": {"a": 6.809, "b": 8.89, "c": 4.724, "beta": 101.92}, "sites": [["Er", "4g", 0, 0.3069, 0], ["Si", "4i", 0.2195, 0, 0.4122], ["O", "2c", 0, 0, 0.5], ["O", "4i", 0.3826, 0, 0.7155], ["O", "8j", 0.2366, 0.1505, 0.2209]], "relaxed_in": "r²SCAN", "starting_structure": "a calculated one from the Materials Project", "slab": {"atoms": 33, "thickness_A": 16.0, "surface_cell": {"a": 4.72, "b": 5.6, "gamma": 82.8}}}, "values": {"surface_energy_J_per_m2": 1.21, "ionisation_energy_eV": 7.3, "electron_affinity_eV": 1.86, "ionisation_energy_hse06_eV": 8.08, "electron_affinity_hse06_eV": 1.5, "gap_at_face_eV": 4.76, "filled_surface_states_above_valence_top_eV": 0.55, "empty_surface_states_below_conduction_bottom_eV": 0.13, "tensile_surface_stress_averaged_over_directions_N_per_m": 1.8, "outer_atoms_move_out_from_slab_middle_A": {"O": {"least": -0.15, "greatest": 0.09}}}, "ground_state": {"method": "r²SCAN", "program": "our DFT code", "energy_above_hull_meV_per_atom": 0, "magnetic_order_without_4f_moments": "none"}, "run_times": {"this_property": ["The learned potential PET-OMat, first guess at the structure, which DFT may not use (11 atoms): 13 s on 4 vCPUs (Intel Xeon).", "The learned potential PET-OMat, screening and relaxations of candidate slabs, 3 runs (at most 128 atoms): from 70 s (1 face) to 10 min (14 faces) on 16 vCPUs (AMD EPYC), summing to 14 min.", "Our DFT code, r²SCAN relaxation in a fixed cell (22 atoms, 12 k-points, cell with vacuum, 6 steps): 12 s on 4 vCPUs (AMD EPYC 9R45).", "Our DFT code, r²SCAN relaxation in a fixed cell, 2 runs (cell with vacuum, 7 steps): 11 s (33 atoms, 12 k-points) and 79 s (44 atoms, 9 k-points) on 16 vCPUs (AMD EPYC).", "Our DFT code, r²SCAN single point, 4 runs: from 13 s (11 atoms, 96 k-points) to 59 s (44 atoms, 12 k-points, cell with vacuum) on 4 vCPUs (Intel Xeon), summing to 1.9 min.", "Our DFT code, r²SCAN single point (33 atoms, 20 k-points, cell with vacuum): 8 s on 16 vCPUs (AMD EPYC).", "Our DFT code, r²SCAN single point with band energies, 4 runs (cell with vacuum): from 34 s (33 atoms, 20 k-points, bands at 38 k-points) to 69 s (66 atoms, 12 k-points, bands at 29 k-points) on 16 vCPUs (AMD EPYC), summing to 3.1 min.", "Our DFT code, r²SCAN single point with band energies (11 atoms, 36 k-points, bands at 1 k-point): 7 s on 4 vCPUs (AMD EPYC).", "Our DFT code, HSE06 single point with band energies (11 atoms, 36 k-points, bands at 1 k-point): 19 s on 16 vCPUs (AMD EPYC).", "Our DFT code, r²SCAN single point, 4 runs: from 8 s (11 atoms, 90 k-points) to 26 s (33 atoms, 15 k-points, cell with vacuum) on 4 vCPUs (AMD EPYC), summing to 62 s.", "Our DFT code, r²SCAN single point, 5 runs (cell with vacuum): from 11 s (44 atoms, 6 k-points) to 23 s (66 atoms, 12 k-points) on 16 vCPUs (AMD EPYC), summing to 86 s.", "Our DFT code, HSE06 single point, 3 runs (cell with vacuum): from 83 s (22 atoms, 9 k-points) to 12 min (44 atoms, 6 k-points) on 16 vCPUs (AMD EPYC), summing to 16 min.", "Our DFT code, r²SCAN relaxation in a fixed cell, 5 runs (cell with vacuum): from 16 s (33 atoms, 12 k-points, 6 steps) to 37 s (66 atoms, 9 k-points, 7 steps) on 16 vCPUs (AMD EPYC), summing to 2.2 min.", "Our DFT code, r²SCAN single point with band energies (11 atoms, 54 k-points, bands at 1 k-point): 5 s on 4 vCPUs (AMD EPYC 9R45).", "Together these used 10 vCPU-hours.", "These runs were for 4 cuts of its faces together."]}}